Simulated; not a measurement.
{"formula": "Hg2SeS", "space_group": "I-42d", "property": "Seebeck coefficient against doping and temperature", "of": {"carriers": "holes"}, "method": {"name": "Boltzmann equation at a constant relaxation time, on r²SCAN's bands with spin–orbit coupling and without rVV10", "program": "The DFT code and BoltzTraP2 26.3.1", "known_error": "In our tests on six undoped semimetals at 300 K, it had the wrong sign in four, and missed the measured coefficients by 9 to 177 μV/K. In later tests with the DFT code on ScAs and WSi₂, whose bands overlap by over 1 eV, it had the right signs, and missed their small coefficients by up to 7 μV/K. In our tests on 18 doped crystals with gaps under 1 eV in r²SCAN, it missed 76 measured coefficients by 24 μV/K in the median, and nine in ten by under 100."}, "notes": ["BoltzTraP2 interpolated the bands from 197 k-points that symmetry leaves distinct, and misses further points near the edges by about 1 meV.", "The undoped values hang on the gap, and the coefficient above all on the assumption that electrons and holes have the same relaxation time.", "Each mass is that of one parabolic band with as many holes and the same conductivity or Seebeck coefficient. Those are of the holes alone, and count the undoped crystal's own among them.", "The values without an axis are for grains of all orientations side by side.", "While one sign of carrier conducts, the coefficient depends on how the relaxation time changes with energy, and not on its length. The second set of values has scattering in proportion to the density of states, which in doped crystals missed measurements by more, nearly always falling short, and sometimes had the wrong sign.", "Doping only moves the Fermi level in the static crystal's bands, which is crude at 10²¹ per cm³. Phonon drag and polarons are left out, and whether the crystal can be so doped or so heated isn't calculated."], "caution": "Some of these results are doubtful; see the notes after them.", "structure": {"cell": {"a": 6.021, "c": 12.019}, "sites": [["Hg", "8d", 0.2647, 0.25, 0.125], ["Se", "4a", 0, 0, 0], ["S", "4b", 0, 0, 0.5]], "relaxed_in": "r²SCAN+rVV10", "starting_structure": "a calculated one from the Alexandria database"}, "values": {"net_doping_per_cm3": [1e+18, 1e+19, 1e+20, 1e+21], "seebeck_coefficient_microvolt_per_K": {"300 K": [-38, 95, 162, 51], "600 K": [-34, 16, 204, 96], "900 K": [-28, -2, 179, 131]}, "seebeck_coefficient_with_scattering_by_density_of_states_microvolt_per_K": {"300 K": [-77, -120, -84, 31], "600 K": [-57, -73, -134, 43], "900 K": [-49, -57, -103, 6]}, "seebeck_coefficient_by_axis_microvolt_per_K": {"a": {"300 K": [-37, 99, 162, 51], "600 K": [-34, 18, 206, 96], "900 K": [-28, -2, 180, 130]}, "c": {"300 K": [-38, 88, 160, 51], "600 K": [-35, 14, 202, 96], "900 K": [-28, -3, 177, 131]}}, "conductivity_over_relaxation_time_1e18_per_ohm_m_s": {"300 K": [0.84, 0.79, 3.7, 36], "600 K": [2.3, 2.1, 4.1, 35], "900 K": [4.1, 3.9, 5.0, 35]}, "conductivity_over_relaxation_time_by_axis_1e18_per_ohm_m_s": {"a": {"300 K": [0.81, 0.77, 3.7, 36], "600 K": [2.2, 2.0, 4.1, 35], "900 K": [4.0, 3.8, 5.0, 35]}, "c": {"300 K": [0.89, 0.83, 3.7, 36], "600 K": [2.3, 2.1, 4.1, 36], "900 K": [4.2, 4.0, 5.1, 35]}}, "undoped_seebeck_coefficient_microvolt_per_K": {"300 K": -51, "600 K": -39, "900 K": -31}, "undoped_seebeck_coefficient_with_scattering_by_density_of_states_microvolt_per_K": {"300 K": -70, "600 K": -56, "900 K": -49}, "undoped_seebeck_coefficient_by_axis_microvolt_per_K": {"a": {"300 K": -51, "600 K": -39, "900 K": -31}, "c": {"300 K": -50, "600 K": -39, "900 K": -31}}, "undoped_conductivity_over_relaxation_time_1e18_per_ohm_m_s": {"300 K": 0.89, "600 K": 2.3, "900 K": 4.1}, "undoped_conductivity_over_relaxation_time_by_axis_1e18_per_ohm_m_s": {"a": {"300 K": 0.86, "600 K": 2.3, "900 K": 4.1}, "c": {"300 K": 0.95, "600 K": 2.4, "900 K": 4.2}}, "undoped_carriers_of_each_sign_per_cm3": {"300 K": 2.7e+18, "600 K": 8.7e+18, "900 K": 1.9e+19}, "fermi_level_below_the_valence_band_top_eV": {"300 K": [-0.06, -0.03, 0.05, 0.23], "600 K": [-0.13, -0.1, 0.0, 0.22], "900 K": [-0.19, -0.17, -0.05, 0.2]}, "conductivity_mass_in_electron_masses": {"300 K": [0.75, 0.76, 0.77, 0.78], "600 K": [0.77, 0.77, 0.78, 0.8], "900 K": [0.79, 0.79, 0.79, 0.81]}, "seebeck_mass_in_electron_masses": {"300 K": [1.4, 1.4, 1.5, 1.7], "600 K": [1.6, 1.6, 1.6, 1.7], "900 K": [1.7, 1.7, 1.7, 1.7]}, "highest_power_factor_over_relaxation_time_1e10_W_per_m_K2_s": {"300 K": 12, "600 K": 34, "900 K": 59}, "doping_at_that_power_factor_per_cm3": {"300 K": 3e+20, "600 K": 6e+20, "900 K": 1e+21}, "seebeck_coefficient_at_that_power_factor_microvolt_per_K": {"300 K": 104, "600 K": 122, "900 K": 131}, "gap_of_these_bands_eV": 0.0}, "ground_state": {"method": "r²SCAN+rVV10", "program": "dft", "energy_above_hull_meV_per_atom": 35, "magnetic_order": "none"}, "notes_on_the_results": {"notes": ["The undoped crystal's own electrons and holes change the coefficient by 10 μV/K or more up to 10¹⁹ per cm³ at 300 K, up to 10²⁰ at 600 K and up to 10²⁰ at 900 K, and the second set's often at heavier doping and lower temperature too. Those values, of which some even have their sign reversed, hang on the gap, and on giving electrons and holes the same relaxation time. r²SCAN can close a real gap. HSE06 gives these bands a gap of 0.01 eV.", "The bands have next to no gap or overlap, against a gap or overlap of under 0.05 eV without spin–orbit coupling. A narrow gap or an overlap can change much with the method, and these results with it.", "Within 0.3 eV of their top, the valence bands have maxima at Γ (one valley).", "If the real crystal has a gap, even HSE06 may leave it too narrow or closed, since the structure was relaxed without one, which can move the bonds that set it.", "The highest power factor is sought among the dopings of 10¹⁷ to 10²¹ per cm³ that give the coefficient the carriers' own sign, and leave the Fermi level within 0.5 eV of the gap. At 900 K it is still rising at one of those limits.", "The remaining notes are on the crystal's structure and ground state.", "The ground state's bands, in r²SCAN+rVV10, touch or overlap only slightly, and that functional can close a real gap."]}, "run_times": {"this_property": ["r²SCAN single point, 2 runs (8 atoms): 8 s (75 k-points) and 17 s (392 k-points) on 4 vCPUs (AMD EPYC).", "r²SCAN single point with band energies, 3 runs (8 atoms, 200 k-points): from 12 s (bands at 3 k-points) to 35 s (bands at 112 k-points) on 4 vCPUs (AMD EPYC), summing to 65 s.", "r²SCAN single point with band energies (8 atoms, 200 k-points, bands at 301 k-points): 17 s on 16 vCPUs (AMD EPYC).", "r²SCAN+SOC single point with band energies, 4 runs (8 atoms, 245 k-points): from 17 s (bands at 16 k-points) to 33 s (bands at 80 k-points) on 16 vCPUs (AMD EPYC), summing to 99 s.", "BoltzTraP2, band interpolation and Boltzmann transport (8 atoms, 12 bands, 197 irreducible k-points): 10 s on 4 vCPUs (AMD EPYC).", "BoltzTraP2, band interpolation and search for valleys (8 atoms, 12 bands, 197 irreducible k-points): 9 s on 4 vCPUs (AMD EPYC).", "Together these used 38 vCPU-minutes."]}}